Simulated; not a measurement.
{"formula": "CaFe2(SeO3)4", "space_group": "P1", "property": "band gap", "method": {"name": "HSE06, without phonons or spin–orbit coupling", "program": "dft", "known_error": "In our tests on 44 magnetic insulators of 3d metals, HSE06 missed the measured gap, mostly an edge of absorption, by 0.7 eV on average, and was usually too wide."}, "notes": ["Whether the gap is direct is judged in the zone of the magnetic cell, which is twice as large as the crystal's primitive cell and folds its bands.", "Excitations within a partly filled d shell can absorb light far below this gap.", "The remaining notes are on the crystal's structure and ground state.", "r²SCAN+U can choose the wrong magnetic order, or give one to a crystal that really has none."], "values": {"band_gap_eV": 3.33, "gap_type": "direct", "least_direct_gap_eV": 3.33, "sizes_of_the_largest_moments_within_atomic_spheres_μB": {"Fe": 4.04}}, "structure": {"cell": {"a": 5.213, "b": 6.705, "c": 7.518, "alpha": 93.88, "beta": 92.56, "gamma": 96.55}, "sites": [["Ca", "1a", -0.0124, -0.0005, 0.0009], ["Fe", "1a", 0.1003, 0.9895, 0.4758], ["Fe", "1a", 0.5905, 0.4881, 0.9711], ["Se", "1a", 0.0781, 0.4379, 0.7191], ["Se", "1a", 0.1125, 0.5389, 0.2294], ["Se", "1a", 0.5899, 0.7921, 0.6473], ["Se", "1a", 0.6021, 0.1822, 0.2952], ["O", "1a", 0.0913, 0.6977, 0.4108], ["O", "1a", 0.1013, 0.2808, 0.5359], ["O", "1a", 0.2294, 0.3231, 0.888], ["O", "1a", 0.2975, 0.0606, 0.2493], ["O", "1a", 0.4257, 0.992, 0.621], ["O", "1a", 0.4315, 0.5866, 0.1888], ["O", "1a", 0.5329, 0.7515, 0.8661], ["O", "1a", 0.6799, 0.2347, 0.0812], ["O", "1a", 0.7587, 0.3866, 0.7574], ["O", "1a", 0.7855, 0.9879, 0.3039], ["O", "1a", 0.8975, 0.9163, 0.6898], ["O", "1a", 0.9526, 0.6508, 0.0624]], "relaxed_in": "r²SCAN+U (U = 2.5 eV on Fe)", "starting_structure": "a guess, made by putting other elements into another crystal's structure, and relaxing or resizing it with learned potentials"}, "ground_state": {"method": "r²SCAN+U", "program": "dft", "energy_above_hull_meV_per_atom": 4, "band_gap_eV": 2.39, "magnetic_order": "antiferromagnetic"}, "run_times": {"this_property": ["HSE06 single point with band energies (38 atoms, 18 k-points, bands at 6 k-points, spin-polarised): 2.0 min on 32 vCPUs (AMD EPYC)."]}}